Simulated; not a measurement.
{"formula": "MgGa2SiN4", "space_group": "I-42m", "property": "large polarons", "method": {"name": "r²SCAN, by Fröhlich's model and Feynman's solution of it, from the band masses, the Born charges and the vibrations at Γ", "program": "dft", "known_error": "In our tests on six simple semiconductors and halides, the electrons' coupling lay within 20% of the value that follows from measurements in five (listed by Devreese, arXiv:cond-mat/0004497) and was half of it in CuCl (whose measured phonon we took from memory), and holes, edges of d or f bands and compounds of Pb, Bi or Po weren't tested."}, "notes": ["Masses are in electron masses, at the polar phonons' energy from each band edge, and α is the Fröhlich coupling. The model leaves out short-range forces, which can trap a carrier whatever its α.", "Here k is in the reciprocal vectors of the cell that is given.", "The remaining notes are on the crystal's structure and ground state.", "The gap in r²SCAN is typically 20 to 30% too narrow, by our tests."], "structure": {"cell": {"a": 4.538, "c": 8.505}, "sites": [["Mg", "2a", 0, 0, 0], ["Ga", "4d", 0, 0.5, 0.25], ["Si", "2b", 0, 0, 0.5], ["N", "8i", 0.2211, 0.2211, 0.3793]], "relaxed_in": "r²SCAN", "starting_structure": "a calculated one from the Alexandria database"}, "values": {"electron_frohlich_coupling": 0.626, "electron_polaron_binding_meV": 61, "electron_polaron_mass_m_e": 0.33, "hole_frohlich_coupling": 1.29, "hole_polaron_binding_meV": 126, "hole_polaron_mass_m_e": 1.8, "mean_longitudinal_polar_phonon_meV": 96}, "ground_state": {"method": "r²SCAN", "program": "dft", "energy_above_hull_meV_per_atom": 29, "magnetic_order": "none"}, "notes_on_the_results": {"notes": ["ε∞ is 4.78 and ε₀ is 9.02, and 1/ε∞ − 1/ε₀, as a mean over directions, is 0.0982. The longitudinal polar modes that screen most lie between 57 and 114 meV.", "Electrons, at Γ: the conductivity mass is 0.29, and α uses ⟨√m⟩² = 0.28. Summed over the polar modes, α is 0.63, and with a mean phonon of 96 meV the length √(ħ/2mω) is 11.9 Å. The polaron is bound by 60.7 meV, and its mass is 0.33.", "Holes, at the zone-boundary point k = (0.5, 0.5, 0): the conductivity mass is 1.4, and α uses ⟨√m⟩² = 1.2. Summed over the polar modes, α is 1.29, and with a mean phonon of 96 meV the length √(ħ/2mω) is 5.8 Å. That is only a few atomic spacings, so the model's values are rough. The polaron is bound by 126 meV, and its mass is 1.8. Another valley at a point near k = (0.59, 0, 0), 0.12 eV further from the gap, is left out.", "Each band within 0.12 eV of an edge is calculated out to 0.4 Å⁻¹ from it, and interpolated smoothly between the calculated directions. The conductivity mass is from the carriers' mean squared speed in those bands, by Boltzmann's weights. Their kT is set to two fifths of the phonons' energy, so that a parabolic band's current would be carried at that energy.", "For the coupling and the range of masses, a band is taken as a parabola in each direction, which understates α and the polaron's mass where it flattens further out. Where it doesn't reach the phonons' energy, the parabola is fitted where it comes nearest to that, and is rough. In the coupling, a split-off band counts by its Boltzmann factor at 300 K, or is left out if it's over 0.04 eV away and flat in some direction. A polaron's mass is the conductivity mass times the factor that Feynman's whole solution gives for the ellipsoid that best fits its band."]}, "run_times": {"this_property": ["r²SCAN DFPT Γ-point phonons, permittivity and Born charges with their ground state (8 atoms, 5×5×5 k-mesh, further k-points of its own for the field's response): 4 s on one H100 GPU.", "r²SCAN single point with band energies, 5 runs (8 atoms, 5×5×5 k-mesh): from 6 s (bands at 11 k-points) to 10 s (bands at 49 k-points) on 4 vCPUs (AMD EPYC), summing to 40 s.", "Together these used 2.7 vCPU-minutes and 4 s of an H100."]}}